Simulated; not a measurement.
{"material": "amorphous Si₅₁B₂₅Zn₂₄ oxide", "nominal_atomic_percent": {"B": 9.49, "O": 62.05, "Si": 19.35, "Zn": 9.11}, "how_its_cells_were_made": "The learned potential PET-MAD-S 1.6 cooled 6 melts of about 101 atoms (starting temperature 4100 to 4400 K) at 110 to 120 K/ps, with its pressure corrected to DFT's, to 45% of their starting temperature, and then to 300 K in a few ps. VASP, in r²SCAN+rVV10 without spin, then relaxed each glass's atoms and volume at 0 K. Springs kept the hot anions from pairing. So fast a quench leaves more disorder than a real glass has, and the composition may really crystallise or unmix.", "cell": "Number 4 of 6. One cell's values scatter about the glass's.", "atoms_in_the_cell": {"B": 8, "O": 61, "Si": 20, "Zn": 9}, "structure": {"method": "A learned potential's quench, last relaxed in r²SCAN+rVV10 by our DFT code.", "cubic_cell_side_angstrom": 11.364, "positions_angstrom": {"B": [[4.15, 3.56, 1.49], [7.99, 4.41, 2.52], [2.06, 0.96, 5.02], [7.0, 5.69, 0.56], [3.64, 9.02, 7.79], [10.07, 7.31, 6.55], [11.2, 9.3, 3.81], [7.16, 8.18, 2.82]], "O": [[8.17, 1.74, 11.34], [10.62, 10.25, 4.63], [4.47, 3.11, 0.26], [0.87, 6.93, 9.77], [8.58, 3.69, 9.7], [6.89, 6.28, 5.53], [3.59, 4.08, 6.25], [4.68, 0.33, 3.07], [3.49, 4.78, 1.47], [4.47, 8.79, 1.27], [3.01, 10.47, 10.62], [4.14, 1.06, 9.13], [5.01, 5.97, 7.39], [9.51, 6.63, 5.5], [10.03, 4.53, 7.67], [2.63, 8.27, 8.47], [0.77, 0.92, 5.42], [5.6, 11.07, 10.76], [4.28, 9.25, 3.87], [3.43, 6.78, 10.49], [0.91, 9.98, 6.66], [10.54, 8.98, 2.65], [0.99, 3.9, 5.8], [7.01, 4.8, 1.64], [6.52, 1.57, 1.83], [2.74, 11.13, 4.78], [11.23, 9.34, 9.65], [2.71, 4.62, 3.91], [10.09, 0.08, 6.91], [1.22, 8.47, 0.54], [9.38, 8.19, 7.36], [7.34, 9.29, 2.02], [3.39, 6.97, 2.93], [8.99, 0.57, 2.2], [7.9, 10.22, 7.94], [8.19, 8.48, 9.87], [0.03, 7.14, 6.82], [10.23, 7.67, 0.07], [6.16, 5.62, 10.91], [4.5, 9.83, 8.53], [6.37, 2.25, 9.58], [8.63, 1.21, 8.75], [7.98, 6.69, 0.59], [5.98, 7.49, 2.89], [6.18, 2.03, 4.47], [8.36, 5.14, 3.62], [1.0, 8.63, 4.0], [7.46, 5.17, 7.86], [6.83, 7.78, 7.72], [2.57, 5.58, 8.24], [1.11, 5.87, 2.16], [4.38, 3.72, 8.71], [9.19, 6.15, 9.58], [5.5, 2.0, 7.04], [5.34, 11.17, 5.52], [2.73, 2.12, 4.81], [8.16, 7.79, 3.66], [7.69, 0.84, 6.27], [3.68, 8.95, 6.47], [8.57, 3.18, 2.31], [4.47, 2.95, 2.66]], "Si": [[8.6, 0.23, 7.47], [6.57, 6.29, 7.12], [4.49, 8.11, 2.73], [8.19, 6.43, 4.58], [8.08, 8.65, 8.24], [3.89, 4.84, 7.6], [2.4, 6.85, 9.26], [6.18, 1.16, 5.85], [2.58, 5.58, 2.64], [4.25, 10.88, 9.75], [4.28, 10.78, 4.36], [5.45, 1.75, 3.06], [8.87, 4.88, 8.64], [8.19, 1.77, 1.61], [2.41, 3.7, 5.19], [8.85, 7.23, 10.71], [8.01, 2.23, 9.81], [11.28, 10.99, 5.93], [5.07, 2.25, 8.56], [0.22, 8.19, 10.67]], "Zn": [[0.42, 8.73, 7.99], [2.14, 8.95, 5.45], [6.0, 9.82, 0.76], [0.49, 7.61, 2.14], [3.02, 8.73, 0.0], [4.38, 5.17, 10.94], [5.54, 1.56, 0.0], [9.12, 10.12, 2.31], [0.16, 5.17, 6.79]]}}, "density": {"method": "The volume that VASP's r²SCAN+rVV10 gave after the learned potential's quench.", "known_error": "It was 4% from the measured density (root mean square) in 45 oxide glasses and dense films.", "caution": "Some of these results are doubtful; see the notes after them.", "g_per_cm3": 2.5, "notes_on_the_results": {"caution": ["In this cell, 9.5% of the volume lies over 2.2 Å from any atom, where another cell of this glass has 1%. Such holes can put the density, the conductivity and the dielectric constants far under a dense film's."]}}, "thermal_conductivity": {"method": "Calculated by the harmonic theory of Allen and Feldman, in r²SCAN+rVV10 without spin, by our plane-wave PAW DFT code. That relaxed the cell's atoms again at its volume, to 0.003 eV/Å, and found its force constants by perturbation theory, at 500 eV and Γ. They were interpolated to 4×4×4 wavevectors, with the long-ranged forces of the Born charges. A mode's diffusivity sums its couplings to the others by the heat flux, and we gave that sum's delta function a Gaussian's standard deviation of 1.5 meV, which is four spacings of the lower half of the modes. The modes have Bose–Einstein statistics, and the structure is frozen at every temperature. Anharmonicity, the long free paths of sound waves, any electrons' heat and a film's interfaces are left out.", "known_error": "It usually reads low, and it failed its check on films. For about 55 bulk oxide glasses at room temperature, it gave a median 0.8 of the measured value, and 0.65 to 1.1 for eight in ten. About a quarter of those were measured as diffusivities, which we multiplied by our own heat capacities. For 19 oxide and nitride films the median was 0.8 too, but that range was 0.5 to 1.6, and it predicted the changes between one laboratory's films no better than assuming none. In–Zn and In–Ga–Zn oxides read 0.45 to 0.75, and no oxide of Hf or Zr could be checked. Other temperatures are nearly unchecked, and the cold values can be much lower still, as Si₃N₄'s was at 100 K.", "cautions": ["Some of these results are doubtful; see the notes after them."], "at_300_k_w_per_m_k": 0.634, "along_x_y_and_z_at_300_k_w_per_m_k": [0.512, 0.726, 0.665], "by_temperature_w_per_m_k": {"100 K": 0.364, "150 K": 0.47, "200 K": 0.542, "250 K": 0.595, "300 K": 0.634, "400 K": 0.689, "500 K": 0.725, "600 K": 0.749}, "notes_on_the_results": {"cautions": ["In this cell, some interpolated modes away from Γ are imaginary, and are left out."]}}, "dielectric_response": {"method": "Perturbation theory in r²SCAN+rVV10 by our DFT code, on a shifted 2×2×2 mesh, with the ions' part from the harmonic modes at Γ. One soft mode can dominate that part in a cell.", "known_error": "These weren't themselves checked against measurements. In 356 oxide cells both constants were a median 2% above those of a method in VASP, whose static constant erred by about 25% against measured oxides. That one was 1.6 to 1.8 times too high for five of nine films with much La or Zr, and only 0.4 to 0.6 of the four highest measured constants, those of Nb₂O₅, SrTa₂O₆, LaLuO₃ and a bismuth borate.", "electronic_dielectric_constant": 2.25, "static_dielectric_constant": 4.76, "mean_born_charges_e": {"B": 2.12, "O": -1.62, "Si": 3.23, "Zn": 1.95}}, "run_times": ["r²SCAN+rVV10 relaxation, perturbation theory with a field and Allen–Feldman sums in our DFT code (98 atoms): 769 s on 16 vCPUs (AMD EPYC)."]}